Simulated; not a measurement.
{"formula": "LiBO2", "space_group": "I-42d", "property": "point defect", "of": {"defect": "Mn on Li's site"}, "method": {"name": "r²SCAN supercell at one k-point, searched from several starting structures in PBEsol, corrected for its size, and set against HSE06's band edges", "program": "VASP 6.6.1, with our DFT code for the band edges and the permittivity, and pydefect 0.10.1 for the correction", "known_error": "Twenty-nine levels of Ti to Cu, nearly all in tetrahedral semiconductors, were 0.2 eV from measured ones on average, but both in gaps of over 3.5 eV were 0.8 too high; formation energies were 0.5 eV off for Schottky and Frenkel pairs, nearly all in halides, and a like calculation of neutral oxygen vacancies was 0.8 eV off."}, "notes": ["Charges from +4 to −4 were calculated, in a supercell of 128 atoms whose images lie 10.6 Å apart. There, at one mean-value k-point, away from Γ, VASP relaxed 52 defect structures with PBEsol, and then, with r²SCAN, the best at each charge that the defect held. A relaxation stops, often at its first step in the second functional, once it is predicted to gain under 4 meV more in the first or 8 meV in the second, and that gain is counted. One that runs out of steps may have up to 50 meV left. The size correction (after Kumagai and Oba) uses a static permittivity of 6.5 to 9.9 by axis.", "The remaining notes are on the crystal's structure and ground state.", "The measured crystal that matches it was made under high pressure, and may be only metastable at normal pressure.", "The gap in r²SCAN is typically 20 to 30% too narrow, by our tests."], "caution": "Some of these results are doubtful; see the notes after them.", "values": {"host_band_gap_eV": 9.21, "stable_charges": [3, 2, 1, 0, -2, -3, -4], "further_charges_may_be_stable": true, "transition_levels": [{"charges": "+3/+2", "above_valence_band_eV": 0.28, "below_conduction_band_eV": 8.93}, {"charges": "+2/+1", "above_valence_band_eV": 1.88, "below_conduction_band_eV": 7.33}, {"charges": "+1/0", "above_valence_band_eV": 6.81, "below_conduction_band_eV": 2.41}, {"charges": "0/-2", "above_valence_band_eV": 7.5, "below_conduction_band_eV": 1.71}, {"charges": "-2/-3", "above_valence_band_eV": 8.25, "below_conduction_band_eV": 0.96}, {"charges": "-3/-4", "above_valence_band_eV": 8.5, "below_conduction_band_eV": 0.72}], "formation_energy_with_fermi_level_at_valence_band_top_eV": {"+3": -5.32, "+2": -5.04, "+1": -3.15, "0": 3.65, "-1": 11.46, "-2": 18.66, "-3": 26.9, "-4": 35.4}, "formation_energy_with_fermi_level_in_mid_gap_eV": 1.45, "growth_for_these_energies": {"favours_the_defect": "most", "chemical_potentials_from_elements_at_0_K_eV": {"Mn": -0.03, "Li": -1.71}, "in_equilibrium_with": ["solid MnB from the Materials Project", "solid Mn₄B₆O₁₃ (structure by analogy)", "solid LiMnBO₃ from the Materials Project"]}, "unpaired_electrons": {"+3": 3, "+2": 4, "+1": 5, "0": 4, "-2": 4, "-3": 3, "-4": 2}, "capture_of_a_carrier": {"charge_before": 0, "captures": "hole", "zero_phonon_line_eV": 6.81, "relaxation_energy_eV": 1.07, "mean_phonon_energy_meV": 106, "huang_rhys_factor": 10.1, "classical_barrier_to_nonradiative_capture_eV": 7.67, "emission_peak_if_radiative_eV": 5.73, "emission_width_at_300_K_eV": 0.81}}, "structure": {"cell": {"a": 4.177, "c": 6.535}, "sites": [["Li", "4a", 0, 0, 0], ["B", "4b", 0, 0, 0.5], ["O", "8d", 0.3412, 0.25, 0.125]], "relaxed_in": "r²SCAN", "starting_structure": "a measured one from the Crystallography Open Database"}, "ground_state": {"method": "r²SCAN", "program": "our DFT code", "energy_above_hull_meV_per_atom": 0, "magnetic_order": "none"}, "notes_on_the_results": {"notes": ["Aligned by the mean electrostatic potential, HSE06's valence-band top lies 0.90 eV below r²SCAN's, and its conduction-band bottom 0.20 eV above r²SCAN's, whose gap is 8.11 eV with the supercell's settings. Unless it is said below, a deep level stays put while those edges move, so its depth changes by that edge's shift.", "The level (0/−2) takes more than one electron at once (negative U), and there the charge −1 lies 0.31 eV higher.", "At a charge of +3, with three unpaired electrons and 93% of the atoms' spin on one Mn, it has 6 O at 1.85 to 2.10 Å, where Li had 4 O at 1.95 Å, and lies 0.5 Å off the site. At a charge of +2, with four unpaired electrons and 96% of the atoms' spin on one Mn, it has 4 O at 1.91 Å, where Li had 4 O at 1.95 Å. At a charge of +1, with five unpaired electrons and 95% of the atoms' spin on one Mn, it has 4 O at 2.02 Å, where Li had 4 O at 1.95 Å. At a charge of 0, with four unpaired electrons and 96% of the atoms' spin on one Mn, it has 4 O at 2.07 to 2.12 Å, where Li had 4 O at 1.95 Å. At a charge of −2, with four unpaired electrons and 91% of the atoms' spin on one Mn, it has 3 O at 2.00 to 2.13 Å and 2 B at 2.01 to 2.04 Å, where Li had 4 O at 1.95 Å (of which 1 O is now 2.61 Å away), and 2 B atoms have moved 0.8 Å towards the defect's site.", "At a charge of 0 the defect can capture a hole from the valence-band top, which frees 6.81 eV. The atoms then move, by 1.1 amu^½ Å in mass-weighted distance, and give 1.07 eV to phonons, so the emission peaks at 5.73 eV. Of that relaxation, 0.46 eV is the correction for the cell's size, mostly for the ions' polarisation beyond it. The motion and its forces are only those within the cell. By the forces that set off that motion, the phonons' mean energy is 106 meV, and so the Huang–Rhys factor is 10. That makes the band 0.80 eV wide at half its height in the cold, and 0.81 eV at 300 K. The two states' parabolas cross 7.7 eV up, which is the classical barrier to capture without light. Any error in HSE06's gap passes into these energies. Stiff modes rule the phonons' mean energy, so the Huang–Rhys factor is a lower bound. This isn't the light of a transition within Mn's own d or f shells, which wasn't calculated. The hole is taken from its band's edge, though by this method it first traps itself in this crystal, by 0.89 eV, which would lower the zero-phonon line by as much. In our tests in GaN, this method's emission peaks were 0.15 to 0.9 eV too low.", "Where Mn has a partly filled d or f shell, its levels are less sure, since r²SCAN misplaces such a shell. At a charge of +4 a state with four unpaired electrons lay lowest in PBEsol, but had some of its charge in a band. So the one that was kept, with two unpaired electrons, may be an excited state, and that charge more stable than it seems. That near the valence-band top, and at so high a charge, (+3/+2) may not lie in the gap at all, given the error of the correction for the cell's size.", "These numbers aren't settled, and are only for information. With the Fermi level at the valence-band top, the formation energy came out at −4.53 eV at a charge of +4.", "O₂ is taken as no richer than at 1000 K and 1 bar, and all else is at 0 K. With the Fermi level less than 3.15 eV above the valence-band top, or less than 0.36 eV below the conduction-band bottom, its energy is below zero, so it would form until it had pushed the Fermi level back.", "The size correction reaches 3.2 eV, so the energy at a charge of +3, −3 and −4 is less sure. The level (+3/+2) lies inside r²SCAN's own valence band, and would leave the gap if it moved with that edge to HSE06's. By this method, the last hole at a charge of +3 is bound hardly more deeply, if at all, than one that traps itself in the perfect crystal, which gains 0.89 eV with its self-interaction avoided. So it may belong or pass to the host, and that charge may not be stable. Its structure at a charge of −3 and −4 isn't described here, and may differ by bonds that are broken or made. Only the nearest neighbours are listed, so longer bonds may be left out. HSE06 often makes so wide a gap too narrow, by a few tenths of an eV or, in the widest, by over 2 eV, so levels may lie further from one edge or both than is given, and one just inside the true gap may be missed. The edges' error also passes into the formation energies of charged states, and of those with a shallow or localised carrier."]}, "run_times": {"this_property": ["Our DFT code, r²SCAN single point (8 atoms, 144 k-points): 5 s on 4 vCPUs (AMD EPYC).", "Our DFT code, HSE06 single point with band energies (8 atoms, 5×5×5 k-mesh, bands at 3 k-points): 12 s on 16 vCPUs (AMD EPYC).", "Our DFT code, r²SCAN single point with band energies (8 atoms, 7×7×7 k-mesh, bands at 4 k-points): 5 s on 4 vCPUs (AMD EPYC).", "Our DFT code, r²SCAN DFPT Γ-point phonons, permittivity and Born charges with their ground state (8 atoms, 144 k-points, further k-points of its own for the field's response): 16 s on 4 vCPUs (AMD EPYC).", "pydefect, finite-size charge corrections, 61 runs: 2 to 3 s each on 4 vCPUs (AMD EPYC), summing to 2.4 min.", "Its runs, timed or not, include those on the perfect crystal, and any on an element, but not those behind its hull of competing phases."]}}